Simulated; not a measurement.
{"formula": "SrHfPt", "space_group": "P4/nmm", "property": "plasma frequency and Fermi velocity", "method": {"name": "r²SCAN", "program": "The DFT code and BoltzTraP2 26.3.1", "known_error": "In our tests on 28 metals, its plasma frequencies missed the measured ones by 13% in the median and were mostly too high, most of all in the magnets Fe and FeSn, at 1.7 and 2.6 times the measured."}, "notes": ["BoltzTraP2 interpolated the bands from 128 irreducible k-points. The sums over the Fermi surface are at 300 K, without spin–orbit coupling. The plasma frequency is Drude's, unscreened. All electrons are taken to have one mean free path λ, which isn't calculated. Correlations that make electrons heavier are left out."], "values": {"plasma_frequency_eV": 3.5, "rms_fermi_velocity_1e5_m_per_s": 4.15, "resistivity_times_mean_free_path_1e-16_ohm_m2": 17.7, "lowest_plasma_frequency_eV": 1.57, "highest_plasma_frequency_eV": 4.14, "resistivity_times_mean_free_path_along_best_axis_1e-16_ohm_m2": 12.6, "resistivity_times_mean_free_path_along_worst_axis_1e-16_ohm_m2": 92.3}, "structure": {"origin_choice": 2, "cell": {"a": 4.691, "c": 7.403}, "sites": [["Sr", "2c", 0.25, 0.25, 0.365], ["Hf", "2a", 0.75, 0.25, 0], ["Pt", "2c", 0.25, 0.25, 0.825]], "relaxed_in": "r²SCAN", "starting_structure": "a calculated one from the Alexandria database"}, "ground_state": {"method": "r²SCAN", "program": "dft", "energy_above_hull_meV_per_atom": 24, "magnetic_order": "none"}, "notes_on_the_results": {"notes": ["The plasma frequency is 4.14 eV in the ab plane and 1.57 along c, with a root mean square of 3.50. On their own k-mesh, these sums have 0.74 states per eV and atom at the Fermi level.", "The resistivity times λ is 12.6 × 10⁻¹⁶ Ω m² in the ab plane and 92.3 along c, with a harmonic mean of 17.7."]}, "run_times": {"this_property": ["r²SCAN single point with band energies, 2 runs (6 atoms, 294 k-points): 14 s (bands at 60 k-points) and 17 s (bands at 128 k-points) on 4 vCPUs (AMD EPYC).", "r²SCAN single point with band energies (6 atoms, 294 k-points, bands at 320 k-points): 8 s on 16 vCPUs (AMD EPYC).", "BoltzTraP2, band interpolation and Boltzmann transport, 2 runs (6 atoms, 4 bands): 4 s (60 irreducible k-points) and 4 s (128 irreducible k-points) on 4 vCPUs (AMD EPYC).", "Together these used 4.7 vCPU-minutes."]}}